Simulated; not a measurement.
{"formula": "WMoTeSeS2", "space_group": "P3m1", "property": "band gap", "method": {"name": "HSE06, without phonons or spin–orbit coupling, but for the values that name the coupling", "program": "our DFT code", "known_error": "In our tests HSE06 closed several narrow gaps, of up to 0.3 eV, and an optical one of 0.75 eV. A zero can also be false where the real crystal has a lower symmetry."}, "notes": ["The calculation keeps the crystal's symmetry, so it could miss a gap that needs orbitals or charges to order, or atoms to pair."], "caution": "The crystal's structure or ground state is in some doubt; see the notes after the results.", "structure": {"cell": {"a": 3.285, "c": 26.227}, "sites": [["W", "1a", 0, 0, 0], ["W", "1a", 0, 0, 0.4762], ["Mo", "1b", "1/3", "2/3", 0.2342], ["Mo", "1b", "1/3", "2/3", 0.7424], ["Te", "1a", 0, 0, 0.67], ["Te", "1a", 0, 0, 0.8149], ["Se", "1b", "1/3", "2/3", 0.4125], ["Se", "1b", "1/3", "2/3", 0.54], ["S", "1a", 0, 0, 0.1762], ["S", "1a", 0, 0, 0.2922], ["S", "1b", "1/3", "2/3", 0.0582], ["S", "1b", "1/3", "2/3", 0.9418]], "relaxed_in": "r²SCAN+rVV10", "starting_structure": "a calculated one from the Alexandria database"}, "values": {"band_gap_eV": 0.0, "band_gap_with_spin_orbit_eV": 0.0}, "ground_state": {"method": "r²SCAN+rVV10", "program": "our DFT code", "energy_above_hull_meV_per_atom": 74, "band_gap_eV": 0.0, "band_gap_with_spin_orbit_eV": 0.0, "magnetic_order": "none"}, "repeats": [{"of": "relaxation and ground state", "report": ["VASP relaxed WMoTeSeS₂ again in r²SCAN+rVV10, from our DFT code's structure but with its own starting spins, with VASP's own PAW files and energies of the elements. Our DFT code's values are in brackets.", "It has space group P3m1, with a = 3.287 Å (3.285 Å), c = 26.255 Å (26.227 Å), and no atom shifted by more than 0.010 Å within the cell.", "Formation energy: −0.648 eV per atom (−0.649).", "Volume: 20.47 Å³ per atom (20.43).", "Gap in HSE06: 0.06 eV (0.00).", "Gap in r²SCAN+rVV10: 0.00 eV (0.00).", "For the gap, VASP ran HSE06 on a coarse k-mesh. Its gap is corrected by the change in our DFT code's from that mesh to the ground state's, which is +0.10 eV."], "run_times": {"this_calculation": ["The learned potential PET-OMat, finite-difference Hessian to precondition DFT's relaxation, 2 runs (12 atoms): 8 to 17 s each on 4 vCPUs.", "Our DFT code, HSE06 single point with band energies (12 atoms, 25 k-points, bands at 3 k-points): 26 s on 16 vCPUs (AMD EPYC)."]}}], "notes_on_the_results": {"notes": ["The valence and conduction bands overlap, by at least 0.10 eV.", "When HSE06 is made self-consistent with spin–orbit coupling, any gap is still under 0.05 eV.", "The remaining notes are on the crystal's structure and ground state.", "Another structure of this formula, one from the Materials Project in space group P3m1 too but with its atoms arranged differently, lies 15 meV per atom below the crystal.", "The ground state's bands, in r²SCAN+rVV10, touch or overlap only slightly, and that functional can close a real gap."]}, "run_times": {"this_property": ["Our DFT code, HSE06 single point with band energies (12 atoms, 64 k-points, bands at 4 k-points): 85 s on 16 vCPUs (AMD EPYC).", "Our DFT code, HSE06 single point (12 atoms, 64 k-points): 33 s on 16 vCPUs (AMD EPYC).", "Our DFT code, HSE06+SOC single point with band energies (12 atoms, 64 k-points, bands at 2 k-points): 5.3 min on 32 vCPUs (AMD EPYC).", "Together these used 3.3 vCPU-hours."]}}